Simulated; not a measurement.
{"formula": "Ca3Ni3Cu", "space_group": "Cmcm", "property": "orbital make-up of the electronic states", "method": {"name": "r²SCAN, with Löwdin's projections of the states", "program": "our DFT code", "known_error": "In our tests on 61 crystals, our DFT code and VASP agreed within 0.05 eV on a centre and 1 point on a share nine times in ten, but another choice of orbitals often changes a share by 10 to 60% of itself, and typically moves a centre by 0.1 eV, or by 0.3 for an early metal's d and 0.7 for a metal's p."}, "notes": ["Our DFT code projects the states on free atoms' orbitals, made orthogonal by Löwdin's method, and our own script averages over energy, so counts and shares are approximate.", "A shell's centre is the mean energy of the middle 80% of its filled states, over all its element's atoms, and its marks are the means around their 10% and 90% points. Its count includes its share of the bonds, so a formally empty shell has one too.", "Energies are from the Fermi level, and states are counted down to −12 eV. A shell may have gaps between its marks, so its centre is a mean and needn't be a level. Weight in a distant band can pull a mark far out, and the centre too.", "Densities of states are of both spins, and are converged to about 5%, except beside narrow peaks and in dips. Those at the Fermi level are averaged over about 0.1 eV, so beside a steep edge they take in its tail.", "The rest of the states lies in shells that aren't named, such as most elements' outer s, or in no orbital, as between the atoms. Most metals' empty p shells aren't projected on, so their neighbours' counts and shares take in part of that weight.", "The empty d shell of Ca is projected on for the shares, and not for the counts.", "The d shell of Ca is wide enough to take in part of the neighbours' states, so its weight at the Fermi level can be too high."], "values": {"filled_shells": {"Ni 3d": {"electrons_per_atom": 9.1, "centre_eV": -1.5, "lower_mark_eV": -2.5, "upper_mark_eV": -0.6}, "Cu 3d": {"electrons_per_atom": 9.8, "centre_eV": -2.92, "lower_mark_eV": -3.4, "upper_mark_eV": -1.6}}, "states_at_the_fermi_level_per_eV_per_atom": 0.64, "mean_states_per_eV_per_atom_in_ranges_from_the_fermi_level": {"−1.5 to 0 eV": 1.67, "−0.3 to 0 eV": 0.77, "0 to 0.3 eV": 0.53, "0 to 1.5 eV": 0.56}, "shares_at_the_fermi_level_percent": {"Ni 3d": 49, "Ca 3d": 20, "Cu 3d": 3, "the rest": 27}, "states_at_the_fermi_level_per_eV_per_atom_of_its_element": {"Ca 3d": 0.3, "Ni 3d": 0.73, "Cu 3d": 0.16}}, "structure": {"cell": {"a": 4.192, "b": 10.116, "c": 12.648}, "sites": [["Ca", "4c", 0, 0.0153, 0.25], ["Ca", "8f", 0, 0.2733, 0.6035], ["Ni", "4c", 0, 0.3287, 0.25], ["Ni", "8f", 0, 0.4372, 0.0842], ["Cu", "4a", 0, 0, 0]], "relaxed_in": "r²SCAN", "starting_structure": "a calculated one from the Alexandria database"}, "ground_state": {"method": "r²SCAN", "program": "our DFT code", "energy_above_hull_meV_per_atom": 25, "magnetic_order": "none"}, "notes_on_the_results": {"notes": ["Within 1.5 eV of the Fermi level the density of states, per eV and atom and averaged over about 0.1 eV, is highest (3.06) at −1.30 eV. It stays above half of that from −2.33 to −0.88 eV, which reaches beyond those 1.5 eV. Within 1.5 eV of the Fermi level it is lowest (0.42) at +0.50 eV."]}, "run_times": {"this_property": ["Our DFT code, r²SCAN single point with density of states, 2 runs (14 atoms, 243 k-points, 1,734-point k-mesh for the density of states): 69 to 74 s each on 16 vCPUs (AMD EPYC).", "Of these, the runs added for the analysis of the shells (methods run: r²SCAN) used 18 vCPU-minutes.", "Of these, the runs added for the analysis of the Fermi level (methods run: r²SCAN) used 20 vCPU-minutes.", "A calculation may also rest on runs that weren't added for it."]}}